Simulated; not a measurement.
{"formula": "PbIn2NpBr8", "space_group": "P2/m", "property": "Bader charges", "method": {"name": "r²SCAN+U (U = 1 eV on Np), with Bader's analysis of the density", "program": "our DFT code", "known_error": "In our tests on over 100 crystals, our DFT code's and VASP's mean charges of an element differed by 0.01 e in the median, and by about 0.3 e at most, in perchlorates, where our DFT code's match a calculation with all the electrons."}, "notes": ["Sites are numbered by element in the order of the structure's list, and are given only where an element's atoms differ by 0.05 e or more.", "A Bader charge is not an oxidation state: in a salt it's usually smaller, and in an alloy it also counts how the atoms share the space.", "Our own script averages the atoms' charges, and gives any maximum of the density on a bond between two like atoms of a non-metal or metalloid to those atoms.", "The values leave out spin–orbit coupling.", "The remaining notes are on the crystal's structure and ground state.", "The ground state's moments on neptunium are the spins alone, without the orbital moments that spin–orbit coupling brings. The real moments on neptunium, and their order, may be quite different, or they may vanish.", "Without spin–orbit coupling, the gap in r²SCAN+U of a compound of Pb, Bi or Po can be far wider than the real one, as it is in PbTe and Bi₂Te₃.", "r²SCAN+U can choose the wrong magnetic order, or give one to a crystal that really has none."], "caution": "The crystal's structure or ground state is in some doubt; see the notes after the results.", "values": {"mean_charges_e": {"Pb": 1.23, "In": 0.78, "Np": 2.15, "Br": -0.62}, "charges_of_unlike_sites_e": {"Br1": -0.66, "Br2": -0.59, "Br3": -0.61}, "mean_basin_volumes_Å3": {"Pb": 26.6, "In": 32.3, "Np": 19.9, "Br": 42.2}}, "structure": {"cell": {"a": 7.125, "b": 8.849, "c": 7.436, "beta": 91.94}, "sites": [["Pb", "1a", 0, 0, 0], ["In", "2l", 0.5, 0.2467, 0.5], ["Np", "1b", 0, 0.5, 0], ["Br", "2m", 0.2508, 0, 0.3343], ["Br", "2n", 0.1972, 0.5, 0.3194], ["Br", "4o", 0.2334, 0.2695, 0.8706]], "relaxed_in": "r²SCAN+U (U = 1 eV on Np)", "starting_structure": "a calculated one from the Alexandria database"}, "ground_state": {"method": "r²SCAN+U", "program": "our DFT code", "energy_above_hull_meV_per_atom": 120, "magnetic_order": "ferromagnetic", "kind_of_order_is_decided_in_this_method": false}, "notes_on_the_results": {"notes": ["The basins leave out 4% of the cell, where the density is under 0.001 electrons per bohr³.", "The remaining notes are on the crystal's structure and ground state.", "The magnetic order is undecided, since the lowest states are too close to rank with confidence.", "The magnetic order is in doubt, since the runs that ranked the orders may have filled the orbitals differently."]}, "run_times": {"this_property": ["Our DFT code, r²SCAN+U single point with Bader charges (12 atoms, 90 k-points, spin-polarised): 1.8 min on 16 vCPUs (Intel Xeon)."]}}